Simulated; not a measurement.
{"formula": "NbFe4Ga", "space_group": "F-43m", "property": "electric field gradients and quadrupole couplings", "method": {"name": "r²SCAN", "program": "dft", "known_error": "In our tests on 74 crystals, none a known magnet or with a U, 83 quadrupole couplings lay typically 10% from the measured ones, but small ones can be far off, and in four salts with nearly degenerate d orbitals Fe's Mössbauer splittings were mostly 1.6 to 3 times too large."}, "notes": ["The gradients are for atoms at rest. Vzz is the tensor's principal value of largest size.", "The gradients are those of the magnetic state, whose order, uneven filling of the orbitals or slight distortion can give a site a gradient or an asymmetry that the structure's symmetry forbids. Where it makes a site's atoms differ, the largest is given.", "The remaining notes are on the crystal's structure and ground state.", "r²SCAN puts the magnetic metals Cr, Fe and Co too low in energy beside many of their compounds, so one that has been made can seem unstable, most of all where that element is among its competing phases.", "r²SCAN can give a metal moments that are too large, or that the real one lacks, and can choose the wrong order."], "structure": {"cell": {"a": 6.795}, "sites": [["Nb", "4a", 0, 0, 0], ["Fe", "16e", 0.6245, 0.6245, 0.6245], ["Ga", "4c", 0.25, 0.25, 0.25]], "relaxed_in": "r²SCAN", "starting_structure": "a calculated one from the Alexandria database"}, "values": {"sites": {"Nb": {"Vzz_1e21_V_per_m2": 0.0}, "Fe": {"Vzz_1e21_V_per_m2": -9.36, "asymmetry": 0.0, "Vzz_axis": "along ⟨111⟩"}, "Ga": {"Vzz_1e21_V_per_m2": 0.0}}}, "ground_state": {"method": "r²SCAN", "program": "dft", "energy_above_hull_meV_per_atom": 98, "magnetic_order": "ferrimagnetic"}, "notes_on_the_results": {"notes": ["Among the atoms of Fe, Vzz lies along 4 different directions.", "By Löwdin's projections, Fe's d orbitals hold 6.79 electrons, and dxy + dx²−y² − (dxz + dyz)/2 − dz² is −0.18, with z along the axis of Vzz. These counts move charge from anions to cations, so they compare only between sites with like neighbours, and to about 0.03 electron. A positive imbalance makes Vzz more positive, but uneven p orbitals, which aren't counted, often outweigh it."]}, "run_times": {"this_property": ["r²SCAN single point with electric field gradients (6 atoms, 17×17×17 k-mesh, spin-polarised): 35 s on 16 vCPUs (AMD EPYC).", "r²SCAN single point with electric field gradients (6 atoms, 13×13×13 k-mesh, spin-polarised): 49 s on 4 vCPUs (AMD EPYC).", "r²SCAN single point (6 atoms, 10×10×10 k-mesh, spin-polarised): 36 s on 4 vCPUs (AMD EPYC).", "Together these used 15 vCPU-minutes."]}}